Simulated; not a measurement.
{"formula": "VNiPd14", "space_group": "P4/mmm", "property": "orbital make-up of the electronic states", "method": {"name": "r²SCAN, with Löwdin's projections of the states", "program": "our DFT code", "known_error": "In our tests on 61 crystals, our DFT code and VASP agreed within 0.05 eV on a centre and 1 point on a share nine times in ten, but another choice of orbitals often changes a share by 10 to 60% of itself, and typically moves a centre by 0.1 eV, or by 0.3 for an early metal's d and 0.7 for a metal's p."}, "notes": ["Our DFT code projects the states on free atoms' orbitals, made orthogonal by Löwdin's method, and our own script averages over energy, so counts and shares are approximate.", "A shell's centre is the mean energy of the middle 80% of its filled states, over all its element's atoms, and its marks are the means around their 10% and 90% points. Its count includes its share of the bonds, so a formally empty shell has one too.", "Energies are from the Fermi level, and states are counted down to −12 eV, or −17 for V 3d. A shell may have gaps between its marks, so its centre is a mean and needn't be a level. Weight in a distant band can pull a mark far out, and the centre too.", "Densities of states are of both spins, and are converged to about 5%, except beside narrow peaks and in dips. Those at the Fermi level are averaged over about 0.1 eV, so beside a steep edge they take in its tail.", "The rest of the states lies in shells that aren't named, such as most elements' outer s, or in no orbital, as between the atoms. Most metals' empty p shells aren't projected on, so their neighbours' counts and shares take in part of that weight.", "The remaining notes are on the crystal's structure and ground state.", "r²SCAN can give a metal moments that are too large, or that the real one lacks, and can choose the wrong order."], "values": {"filled_shells": {"V 3d": {"electrons_per_atom": 3.6, "centre_eV": -2.16, "lower_mark_eV": -4.7, "upper_mark_eV": -0.3}, "Ni 3d": {"electrons_per_atom": 8.7, "centre_eV": -1.96, "lower_mark_eV": -4.0, "upper_mark_eV": -0.5}, "Pd 4d": {"electrons_per_atom": 9.3, "centre_eV": -2.72, "lower_mark_eV": -4.8, "upper_mark_eV": -0.6}}, "states_at_the_fermi_level_per_eV_per_atom": 1.1, "mean_states_per_eV_per_atom_in_ranges_from_the_fermi_level": {"−1.5 to 0 eV": 1.65, "−0.3 to 0 eV": 1.47, "0 to 0.3 eV": 0.91, "0 to 1.5 eV": 0.56}, "shares_at_the_fermi_level_percent": {"Pd 4d": 78, "V 3d": 8, "Ni 3d": 7, "the rest": 7}, "states_at_the_fermi_level_per_eV_per_atom_of_its_element": {"V 3d": 1.49, "Ni 3d": 1.28, "Pd 4d": 0.98}}, "structure": {"cell": {"a": 5.493, "c": 7.742}, "sites": [["V", "1a", 0, 0, 0], ["Ni", "1c", 0.5, 0.5, 0], ["Pd", "1b", 0, 0, 0.5], ["Pd", "1d", 0.5, 0.5, 0.5], ["Pd", "2e", 0, 0.5, 0.5], ["Pd", "2f", 0, 0.5, 0], ["Pd", "8r", 0.2495, 0.2495, 0.241]], "relaxed_in": "r²SCAN", "starting_structure": "a calculated one from the Alexandria database"}, "ground_state": {"method": "r²SCAN", "program": "our DFT code", "energy_above_hull_meV_per_atom": 21, "magnetic_order": "ferrimagnetic"}, "notes_on_the_results": {"notes": ["Within 1.5 eV of the Fermi level the density of states, per eV and atom and averaged over about 0.1 eV, is highest (1.94) at the lower end of that range. Within 1.5 eV of the Fermi level it is lowest (0.27) at +1.35 eV."]}, "run_times": {"this_property": ["Our DFT code, r²SCAN single point with density of states (16 atoms, 245 k-points, 1,296-point k-mesh for the density of states, spin-polarised): 61 s on 16 vCPUs (AMD EPYC)."]}}